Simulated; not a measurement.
{"formula": "CoAs3", "space_group": "Im-3", "property": "point defect", "of": {"defect": "Ge on As's site"}, "method": {"name": "DD-RSH-CAM supercell at one k-point, with the atoms held where r²SCAN left them after a search in PBEsol, and corrected for its size", "program": "VASP 6.6.1, with our DFT code for the band gap and the permittivities, and pydefect 0.10.1 for the correction", "known_error": "Four deep acceptors' levels were 0.4 to 1.2 eV deeper than measured."}, "notes": ["Charges from +1 to −1 were calculated, in a supercell of 64 atoms whose images lie 11.6 Å apart. There, at one mean-value k-point, away from Γ, VASP relaxed eight defect structures with PBEsol, and then, with r²SCAN, the best at each charge that the defect held. A relaxation stops, often at its first step in the second functional, once it is predicted to gain under 4 meV more in the first or 8 meV in the second, and that gain is counted. One that runs out of steps may have up to 50 meV left. The size correction (after Kumagai and Oba) uses a static permittivity of 24, from our DFT code's perturbation theory with r²SCAN. That functional gives this crystal a direct gap of only 0.18 eV, so the permittivity is a rough one, from a coarse k-mesh that avoids the points of high symmetry.", "This method can miss carriers that trap themselves on low-spin Co in its oxides, so it may miss one on Co here, and a shallow level may in truth be deep."], "caution": "Some of these results are doubtful; see the notes after them.", "values": {"host_band_gap_eV": 0.35, "stable_charges": null, "transition_levels": [{"charges": "0/-1", "above_valence_band_eV": null, "below_conduction_band_eV": null}]}, "structure": {"cell": {"a": 8.2}, "sites": [["Co", "8c", 0.25, 0.25, 0.25], ["As", "24g", 0, 0.1507, 0.3417]], "relaxed_in": "r²SCAN", "starting_structure": "a measured one from the Crystallography Open Database"}, "ground_state": {"method": "r²SCAN", "program": "our DFT code", "energy_above_hull_meV_per_atom": 0, "magnetic_order": "none"}, "notes_on_the_results": {"notes": ["Those differ slightly, which adds to the error of any difference between the runs, and can by itself fail a check.", "VASP then ran DD-RSH-CAM on two of the defect's structures and on the perfect cell, with the atoms held. Those are the states that were stable in r²SCAN or might become so, and the hybrid hasn't tested any other charge. The valence-band top is the perfect cell's highest level, moved by r²SCAN's step from its k-point to the true top, and the gap of 0.4 eV is DD-RSH-CAM's by our DFT code. DD-RSH-CAM's share of exact exchange falls from 100% at short range to 4% at long range, which is the inverse of the crystal's electronic permittivity, and is half way between at 0.4 Å. Where a band edge is made of d levels whose shell isn't full, DD-RSH-CAM's gap can be far too wide: by 1 to 3 eV in the monoxides from MnO to NiO (Liu et al., 2020, J. Phys.: Condens. Matter 32, 015502). In our tests it is 0.7 eV too wide in TiO₂, whose shell is empty, and in LiCoO₂, whose cobalt has no moment, it is 6.5 eV where HSE06 gives 4.2.", "In a hybrid, at least one of this crystal's defects came out stable throughout the gap with its spin spread over many atoms. So the host's own atoms probably take moments in any cell that has spin, which then lies far too low beside those that were run without it. No charge or level here is settled.", "As the Fermi level rises through the gap, the defect's charge seems to go from 0 to −1. (0/−1) came out shallow: no deeper state of its hole was found, and a hydrogen-like model with a calculated band mass of 0.1 free-electron masses binds it by under 0.01 eV. No positive state was found to be stable in the gap.", "Counting from the valence-band top, the study from r²SCAN's energies, in HSE06's gap of 0.6 eV, has (0/−1) shallow, under 0.01 eV from the valence-band top by a hydrogen-like model.", "At a charge of −1, it has 2 Co at 2.35 Å and 2 As at 2.48 to 2.59 Å, where As had 2 Co at 2.33 Å and 2 As at 2.47 to 2.60 Å.", "In DD-RSH-CAM some of the charge is in a band at a charge of 0, so that state is left out.", "These further numbers aren't settled. A state at a charge of 0 isn't counted, since some of the charge is in a band. If it is counted, then by DD-RSH-CAM's own states, at 0 and −1, (0/−1) lies 1.16 eV inside the conduction band, and the charge is 0 throughout the gap. The energy of so spread a hole depends on the cell. At its one k-point, the perfect crystal's highest filled level lies 0.98 eV below the valence-band top, and the hole gains up to 0.09 eV by exchange with itself.", "With so narrow a gap in r²SCAN the bands are far from parabolic, so the band mass is rough, and so is a shallow level's depth. Only the nearest neighbours are listed, so longer bonds may be left out.", "The remaining notes are on the crystal's structure and ground state.", "In r²SCAN, a gap as narrow as this crystal's is often half the real one, or less."]}, "run_times": {"this_property": ["Our DFT code, r²SCAN DFPT permittivity and Born charges with their ground state (16 atoms, 6×6×6 k-mesh, 13×13×13 k-mesh for the density and further k-points of its own for the field's response): 7 s on one H100 GPU.", "Our DFT code, RPA@r²SCAN dielectric matrix at one q-point with its ground state, with its SCF unconverged, 3 runs (16 atoms, 2 k-points, 1,150 empty bands, 150 eV screening cutoff): 7 to 28 s each on 16 vCPUs, summing to 54 s.", "Our DFT code, DD-RSH-CAM single point (16 atoms, 4×4×4 k-mesh): 87 s on 16 vCPUs (Intel Xeon).", "Our DFT code, DD-RSH-CAM's screened stand-in single point with band energies, 2 runs (16 atoms, 4×4×4 k-mesh): 1.9 min (bands at 1 k-point) and 3.1 min (bands at 2 k-points) on 16 vCPUs (Intel Xeon).", "Our DFT code, r²SCAN single point (16 atoms, 32 k-points): 14 s on 4 vCPUs (Intel Xeon Platinum 8175M).", "Our DFT code, HSE06 single point with band energies, 2 runs (16 atoms, 4×4×4 k-mesh): 55 s (bands at 2 k-points) and 2.3 min (bands at 1 k-point) on 16 vCPUs.", "Our DFT code, r²SCAN single point with band energies (16 atoms, 4×4×4 k-mesh, bands at 4 k-points): 8 s on 4 vCPUs (Intel Xeon 6975P-C).", "Our DFT code, r²SCAN DFPT permittivity and Born charges with their ground state (16 atoms, 3×3×3 k-mesh): 26 min on 4 vCPUs (Intel Xeon 6975P-C).", "Our DFT code, r²SCAN DFPT Γ-point phonons with their ground state (16 atoms, 3×3×3 k-mesh): 93 min on 4 vCPUs (Intel Xeon Platinum 8124M).", "pydefect, finite-size charge corrections, 8 runs: 2 to 3 s each on 4 vCPUs, summing to 19 s.", "Its runs, timed or not, include those on the perfect crystal, and the semilocal search for the defect's structures."]}}